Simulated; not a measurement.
{"formula": "NbIr5Al4", "space_group": "P4/mmm", "property": "optical response and colour of a metal", "method": {"name": "r²SCAN", "program": "dft", "known_error": "In our tests on 21 metals, its reflectance near 633 nm missed the measured one by 4 percentage points in the median, but by 19 to 28 in copper, TiN and AuAl₂, and in an earlier test by 38 in VN."}, "notes": ["The spectrum is that of independent particles, without local fields or spin–orbit coupling. The free electrons' damping isn't calculated, but taken as 0.1 eV. The transitions between bands are smeared by 0.1 eV, and their lifetimes, which would smooth peaks and dips, are left out.", "A reflectance is a flat surface's at normal incidence, and the colour is that of its mirror reflection in daylight. They and ε are means over polarisations. The film is free-standing and has that mean ε, and the sunlight is AM1.5G. The sphere is far smaller than the wavelength, and a value for a range is a mean over photon energy.", "The lowest plasmon is taken as the first energy at which ε₁ rises through zero with an ε₂ under 2, or under 5 if that zero is sharp."], "structure": {"cell": {"a": 2.94, "c": 16.068}, "sites": [["Nb", "1a", 0, 0, 0], ["Ir", "1d", 0.5, 0.5, 0.5], ["Ir", "2h", 0.5, 0.5, 0.1199], ["Ir", "2h", 0.5, 0.5, 0.3116], ["Al", "2g", 0, 0, 0.2128], ["Al", "2g", 0, 0, 0.4047]], "relaxed_in": "r²SCAN", "starting_structure": "a calculated one from the Alexandria database"}, "values": {"unscreened_plasma_energy_of_free_electrons_eV": 5.35, "least_unscreened_plasma_energy_over_polarisations_eV": 5.08, "polarisation_of_plasmon_and_onset": "none, as they are those of the mean ε", "lowest_plasmon_eV": null, "interband_onset_eV": null, "reflectance_percent": {"450 nm": 43, "550 nm": 46, "633 nm": 53, "650 nm": 53}, "permittivity_at_633_nm": {"ε1": 2.0, "ε2": 21}, "interband_ε2": {"0.5 eV": 33, "0.75 eV": 16, "1 eV": 10, "1.25 eV": 13, "1.5 eV": 17, "2 eV": 19, "3 eV": 15, "5 eV": 11}, "colour_CIELAB": {"L*": 74, "a*": 5, "b*": 4, "C*": 6}, "sunlight_absorbed_by_an_opaque_piece_percent": 47, "daylight_through_a_10_nm_film_percent": 28, "width_of_hyperbolic_range_eV": 0.0, "absorption_of_a_small_sphere_in_water_um2_per_um3": {"400 to 700 nm": 13, "700 to 1350 nm": 7.1}, "mean_interband_ε2_from_800_to_2500_nm": 16}, "ground_state": {"method": "r²SCAN", "program": "dft", "energy_above_hull_meV_per_atom": 0, "magnetic_order": "none"}, "notes_on_the_results": {"notes": ["The free electrons' plasma energy is 5.35 eV (5.5 across c and 5.1 along c). The mean ε₁ first rises through zero at 1.18 eV, but with an ε₂ of 13 that is too damped to count as a plasmon. The mean ε has no plasmon up to 24 eV.", "Up to 8 eV, the mean ε₂ of the transitions between bands has a local peak of 22 at 1.8 eV. It is already over 1 at 0.3 eV, the lowest energy that is looked at, so no onset is given.", "At 633 nm, by axis, ε is 6.1 + 19i across c and −6.1 + 24i along c. Depending on the polarisation, it reflects 49% across c and 62% along c, a contrast of 13 points.", "Between 0.5 and 5 eV, a small sphere of it in water absorbs with its most prominent peak at 1.13 eV, where its cross-section for each volume is 9.8 μm² per μm³ and ε is −3.3 + 12i for the polarisation that absorbs most. By 5 eV that cross-section has risen further, to 47. The sphere's plasmon needs ε₁ near −3.5 and a small ε₂.", "From 4.48 eV to 5.01 eV, ε₁ is negative for one polarisation and positive for another, and that is the widest of several such stretches. But to count as hyperbolic it has to be larger in size than ε₂ in both, and no such range is 0.05 eV wide. Within that stretch it comes nearest at 4.81 eV, where ε is −0.95 + 13i across c and 0.83 + 12i along c."]}, "run_times": {"this_property": ["r²SCAN single point with independent-particle optics (10 atoms, 484 k-points, 74 empty bands, k·p interpolation between the k-points): 39 min on 4 vCPUs (AMD EPYC)."]}}